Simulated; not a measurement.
{"property": "binding of a point defect to a dislocation", "host": "GaAs", "host_structure": "zinc-blende", "dislocation": "Lomer edge dislocation", "burgers_vector": "1/2⟨110⟩, 4.01 Å long", "line": "⟨110⟩", "glide_plane": "{001}", "core": "As core", "form": "5/7 ring (rings as seen along the line)", "defect": "Ga vacancy", "series": ["Substitutes for Ga, and its vacancy, at the Lomer edge dislocation (As core) in GaAs, by defect", "Ga vacancy at the dislocations of GaAs, by dislocation"], "definition": "The defect's energy in the perfect crystal less that at its best place found at the core, each over the same cell without it, so that a positive value means attraction. The defect is defined by the atoms added and removed, and may take any shape. The main value has the Fermi level 47% of the way up each method's own gap, which is about as near to the middle as the clean cores stay neutral in HSE06, and on each side the charge that HSE06 makes stable there, among those found. The cores' own bands keep their filling.", "cell": "A periodic cell of 560 atoms, 16.0 Å long along the line, has two straight dislocations of opposite sign. Each lies 20 Å from the nearest other, and the cell was strained to cancel its mean stress, except along the line. The two cores are chemically unlike, and can carry opposite charges, which shifts each one's electrostatic potential. One dislocation takes the defect.", "method": "Plane-wave PAW DFT in our DFT code, at 0 K, with no vibrations or spin–orbit coupling. Every run has a cutoff of 330 eV (the middle of its fade, and below the program's default for many elements), with our DFT code's larger frozen core for As, and Gaussian smearing of 0.01 eV. r²SCAN relaxed the structures, at its own lattice. The values in HSE06 and a dielectric-dependent r²SCAN hybrid (8.6% exact exchange, which is 1/ε∞ in r²SCAN) are single points on those. Each supercell's energy follows our DFT code's search for lower electronic states, magnetic ones included. The reference is a perfect supercell of 576 atoms with the same length along the line. Forces are under 0.02 eV/Å, at the k-point (¼, ¼, ¼). Charged cells have Kumagai and Oba's correction, with r²SCAN's static permittivity (a mean of 13.7), and the two cells are aligned by the potential at the atoms farthest from the cores. A charge counts only where our own test finds its carriers bound to the defect, and not spread through the cell or along a core. A carrier that only a hybrid's own relaxation would trap is missed.", "search": "At the core the learned potential PET-MAD made 56 relaxations, from unlike sites and from random leaps. At each charge of the main search another learned potential relaxed 36 starts. In 60 more in all, a neighbour had filled the vacancy. DFT relaxed 18 structures: the lowest of those and some sites picked for their strain or bonding, and at other charges its own lowest and some with a bond opened. The perfect crystal was searched likewise, with 20 in DFT.", "known_errors": "This kind of calculation missed its small check against measurements. In Si, r²SCAN binds neutral O 44% and neutral B 90% more strongly than measured, and neutral Au 53% more weakly, though measurements average over sites. A weaker check of sites, mostly against images of nitride alloys, passed with 9 of 10: in eight cases in GaN, AlN and diamond (four from one experiment) r²SCAN puts the solute on the observed side of the core, as its size alone would, and in GaN it picks the dislocation that gathers more Al, but not the one that gathers more Mg. Binding energies in other hosts, and the charge levels, are unchecked. In 15 repeats, a cell with 1.8 times the atoms changed r²SCAN's binding by 0.025 eV (3%) on average, and by up to 0.08 eV (20%) for a charged dopant in GaAs. In 5, a longer line changed it by 0.016 eV (1%) on average. In 29 random cases, two searches from different seeds, one twice as wide and neither with exchanges of atoms, gave main values within 0.05 eV in 25. For a vacancy and an interstitial in SiC they differed by 0.6 and 0.7 eV (19 and 66%). In 6 cases the energy at some charge differed by over 0.1 eV, so the other charges and the levels are less sure. On 67 bindings in 14 semiconductors, r²SCAN in VASP differed by 0.024 eV (2%) on average, and at most by 0.18 eV (43%), for Cu in InP. That leaves out five in which VASP ended in another spin state, and those in which it gave no value. In 58 tests of r²SCAN, PBEsol and RPBE on small cells, these settings gave forces within 0.5% of those at 600 eV with the default cores.", "doubts": ["A charged defect's binding here includes the electrostatic potential of a charged line, which depends on the distance to the other core, and in a real crystal on its screening.", "Some of these results are doubtful; see the notes after them."], "charge": {"at_the_core": -1, "in_the_perfect_crystal": -2}, "binding_energy_eV": {"r²SCAN": 1.76, "HSE06": 2.0, "dielectric-dependent r²SCAN hybrid": 1.84}, "by_charge": {"+3": {"r²SCAN at the core": "not calculated", "r²SCAN in the perfect crystal": "1 As at 2.26 Å from the defect's middle, 0.0 μB"}, "+2": {"r²SCAN at the core": "not calculated", "r²SCAN in the perfect crystal": "1 As + 3 Ga at 2.26–2.69 Å from the defect's middle, 1.0 μB, and metastable, as freeing carriers to a band gains 0.21 eV"}, "+1": {"r²SCAN at the core": "leaves holes in a band", "r²SCAN in the perfect crystal": "2 Ga + 1 As at 2.00–2.32 Å from the defect's middle, 0.0 μB"}, "0": {"r²SCAN at the core": "leaves holes in a band", "r²SCAN in the perfect crystal": "4 As at 2.26–2.29 Å from the defect's middle, 3.0 μB"}, "−1": {"r²SCAN at the core": "4 As at 1.82–2.28 Å from the defect's middle, 0.0 μB", "r²SCAN in the perfect crystal": "4 As at 2.21–2.26 Å from the defect's middle, 0.0 μB", "binding_eV": {"r²SCAN": 1.91, "HSE06": 2.24}}, "−2": {"r²SCAN at the core": "4 As at 1.90–2.23 Å from the defect's middle, 1.0 μB", "r²SCAN in the perfect crystal": "4 As at 2.17–2.35 Å from the defect's middle, 1.0 μB", "binding_eV": {"r²SCAN": 1.56}}, "−3": {"r²SCAN at the core": "4 As at 2.27–2.70 Å from the defect's middle, 0.0 μB", "r²SCAN in the perfect crystal": "4 As at 2.18 Å from the defect's middle, 0.0 μB", "binding_eV": {"r²SCAN": 2.01, "HSE06": 2.03}}}, "charge_levels": {"about": "Transitions between the charges that count, in eV above the perfect crystal's valence edge, so with no shallow, hydrogen-like ones. HSE06 has only the charges that r²SCAN makes stable in or near its gap, at the core or in the crystal. The core's are given only within the window in which the clean core stays neutral, as judged by the clean array's bands and by opening a bond to trap two carriers.", "r²SCAN": {"crystal's_gap": 0.96, "in_the_perfect_crystal": {"+1/−1": 0.19, "−1/−2": 0.3, "−2/−3": 0.53}, "window": [0.24, 0.37], "at_the_core": "none found", "binding_eV_with_the_Fermi_level_at_the_window's_ends": [1.91, 1.84]}, "HSE06": {"crystal's_gap": 1.36, "in_the_perfect_crystal": {"+3/+1": 0.19, "+1/−2": 0.51, "−2/−3": 0.71}, "window": [0.28, 0.69], "at_the_core": {"−1/−3": 0.66}, "binding_eV_with_the_Fermi_level_at_the_window's_ends": [1.66, 2.02]}}, "by_place": {"about": "r²SCAN's binding at each unlike place that it relaxed, with the charge −3 there and in the perfect crystal. ", "columns": ["x from the core's middle (Å)", "y", "the clean site's volume (% over the crystal's)", "nearest atoms", "binding (eV)"], "rows": [[0.0, -3.3, 18.9, "4 As at 2.27–2.70 Å from the defect's middle", 2.01], [2.7, -0.5, 7.7, "4 As at 2.13–2.64 Å from the defect's middle", 1.89], [2.5, -0.3, 7.7, "3 As at 1.37–2.42 Å from the defect's middle"], [-1.7, 2.8, -6.4, "4 As at 1.92–2.17 Å from the defect's middle", 1.17], [0.0, 5.7, -8.6, "4 As at 1.97–2.02 Å from the defect's middle", 0.78], [9.8, 8.0, 0.0, "4 As at 2.08–2.25 Å from the defect's middle", 0.22, "between the dislocations"]]}, "structures_in_r²SCAN": {"about": "Of the main states. Atoms are given in Å from the middle of the defect, with z along the line, and at the core y normal to {001}. The crystal's nearest neighbours are 2.45 Å apart.", "clean_core": {"period_ang": 4.01, "in_8.02_ang_of_line": {"rings_of_3_4_5_or_7_atoms": {"5": 4, "7": 4}, "atoms_without_their_four_usual_neighbours": {"As bonded to 1 As and 3 Ga": 4}}, "shortest_and_longest_bonds_ang": {"Ga–As": [2.36, 2.66], "As–As": [2.49, 2.49]}, "least_and_greatest_bond_angle_deg": [93, 127]}, "at_the_core": {"ang_from_the_core's_middle": 3.3, "side": "the extra half-plane's (compressed)", "clean_site's_Voronoi_volume_percent_over_the_crystal's": -6.4, "clean_site's_neighbours": {"As": 4}, "electron's_potential_energy_at_the_clean_site_over_the_far_atoms'_eV": -0.17, "nearest_atoms": "4 As at 1.82–2.28 Å from the defect's middle", "ang_off_its_site": 0.0, "host_atoms_that_moved_over_0.3_bonds": 0, "moment_added_to_the_cell_muB": 0.0, "charge_correction_eV": 0.05, "atoms": ["As 1.13 1.43 0.00", "As -1.49 1.31 0.00", "As 0.41 -1.25 1.87", "As 0.41 -1.25 -1.87", "Ga 3.12 -0.08 0.00", "Ga -3.24 -0.51 0.00", "As 2.85 -1.39 2.04", "As 2.85 -1.39 -2.04", "Ga 1.61 2.82 1.94", "Ga 1.61 2.82 -1.94", "Ga -2.05 2.64 -1.98", "Ga -2.05 2.64 1.99", "Ga -0.01 -0.11 3.96", "Ga -0.01 -0.11 -3.96", "Ga -0.83 -3.29 2.06", "Ga -0.83 -3.29 -2.06", "As -3.07 -1.90 -2.03", "As -3.07 -1.90 2.03"]}, "in_the_perfect_crystal": {"nearest_atoms": "4 As at 2.17–2.35 Å from the defect's middle", "ang_off_its_site": 0.0, "host_atoms_that_moved_over_0.3_bonds": 0, "moment_added_to_the_cell_muB": 1.0, "charge_correction_eV": 0.22, "atoms": ["As -2.04 -0.75 0.03", "As 0.03 2.18 0.04", "As 1.05 -0.74 -1.77", "As 1.10 -0.78 1.93", "Ga -1.08 3.20 -1.88", "Ga -3.39 -0.05 -1.88", "Ga 0.07 -0.05 -3.90", "Ga -3.43 -0.05 1.89", "Ga -1.10 3.24 1.90", "Ga 3.35 -0.05 -2.03", "Ga 1.16 -3.15 -2.03", "Ga -2.34 -3.15 -0.01", "Ga 2.19 3.25 -0.01", "Ga 1.13 -3.22 1.96", "Ga 3.42 0.01 1.96", "Ga -0.01 0.00 3.96"]}}, "notes_on_the_results": {"doubts": ["In r²SCAN the clean cell would itself take up charge at that Fermi level, so the neutral line isn't the true reference there.", "So whatever happens over about 5 Å from a core may owe more to the cell than to a lone dislocation."]}, "run_times": ["r²SCAN relaxation of the host alone in the dipole's cell, with a search for lower electronic states, in our DFT code (560 atoms): 49 s on one H200.", "a search of a defect's sites and shapes, with the learned potential PET-MAD, 2 runs (560 to 576 atoms): 206 to 224 s each on 16 vCPUs (AMD EPYC).", "r²SCAN relaxation of the defect in the dipole's cell, with a search for lower electronic states, in our DFT code, 18 runs (559 atoms): 44 to 110 s each on one H100.", "relaxations with a learned potential, and not DFT, 19 runs (559 to 575 atoms): 4 to 15 s each on one shared H100.", "HSE06 single point of the defect in the dipole's cell, with a search for lower electronic states, in our DFT code, 2 runs (559 atoms): 90 to 92 s each on one H100.", "HSE06 single point of the host alone in the dipole's cell, with a search for lower electronic states, in our DFT code (560 atoms): 83 s on one H200.", "r²SCAN relaxation of carriers that the clean core traps, in the dipole's cell, with a search for lower electronic states, in our DFT code (560 atoms): 52 s on one H100.", "r²SCAN relaxation of carriers that the clean core traps, in the dipole's cell, with a search for lower electronic states, in our DFT code (560 atoms): 59 s on one H200.", "dielectric-dependent r²SCAN hybrid single point of the defect in the dipole's cell, with a search for lower electronic states, in our DFT code (559 atoms): 118 s on one H100.", "dielectric-dependent r²SCAN hybrid single point of the host alone in the dipole's cell, with a search for lower electronic states, in our DFT code (560 atoms): 116 s on one H200.", "r²SCAN relaxation of the host alone in the perfect supercell, with a search for lower electronic states, in our DFT code (576 atoms): 41 s on one H100.", "r²SCAN relaxation of the defect in the perfect supercell, with a search for lower electronic states, in our DFT code, 20 runs (575 atoms): 47 to 569 s each on one H100.", "HSE06 single point of the defect in the perfect supercell, with a search for lower electronic states, in our DFT code, 5 runs (575 atoms): 97 to 139 s each on one H100.", "HSE06 single point of the host alone in the perfect supercell, with a search for lower electronic states, in our DFT code (576 atoms): 87 s on one H200.", "dielectric-dependent r²SCAN hybrid single point of the defect in the perfect supercell, with a search for lower electronic states, in our DFT code (575 atoms): 150 s on one H100.", "dielectric-dependent r²SCAN hybrid single point of the host alone in the perfect supercell, with a search for lower electronic states, in our DFT code (576 atoms): 114 s on one H200."]}